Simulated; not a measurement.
{"formula": "KBO2", "space_group": "R-3c", "property": "relaxed structure and ground state", "method": {"name": "r²SCANh", "program": "dft", "in_general": "The crystal is relaxed with density functional theory in a plane-wave PAW code, using r²SCANh, a hybrid of r²SCAN with a tenth of exact exchange, with spin. DFT starts from a learned potential's guess (PET-MAD or PET-OMat) where that lies near the starting structure, and from the starting structure too where the guess goes far. A few collinear magnetic orders are tried wherever a moment survives, and the relaxation keeps the starting symmetry unless such an order lowers it. All this is at 0 K, for perfectly ordered crystals, without zero-point energy, spin–orbit coupling, a Hubbard U or long-range dispersion forces. Here r²SCAN relaxes each crystal first and searches its magnetic orders. r²SCANh then relaxes it again on a coarser k-mesh, and its energy is corrected to the usual mesh by the change that r²SCAN shows between the two. That leaves an error of about 2 meV per atom in an insulator, and up to 20 in a metal. Where both functionals give a crystal no moments and a gap of over 0.15 eV, and r²SCAN shows that the coarser mesh displaces its structure, that is corrected in the same way."}, "structure": {"cell": {"a": 12.733, "c": 7.239}, "sites": [["K", "18e", 0.4391, 0, 0.25], ["B", "18e", 0.1132, 0, 0.25], ["O", "18e", 0.2161, 0, 0.25], ["O", "18e", 0.8918, 0, 0.25]], "relaxed_in": "r²SCANh", "starting_structure": "a measured one from the Crystallography Open Database", "before_relaxation": {"space_group": "R-3c", "cell": {"a": 12.76, "c": 7.34}, "sites": [["K", "18e", 0.4387, 0, 0.25], ["B", "18e", 0.1111, 0, 0.25], ["O", "18e", 0.2157, 0, 0.25], ["O", "18e", 0.8916, 0, 0.25]]}}, "values": {"volume_Å3_per_atom": 14.12, "density_g_per_cm3": 2.41, "formation_energy_eV_per_atom": -2.478, "band_gap_eV": 5.68, "least_direct_gap_eV": 5.68, "magnetic_order": "none"}, "measured": ["Measured at an unlisted temperature: a = 12.760 Å and c = 7.340 Å (Schneider and Carpenter, Acta Crystallographica B 26, 1189, 1970; COD 2106433). The relaxed volume is 1.8% smaller. In the measured cell, the relaxed fractional coordinates put every atom within 0.03 Å of its measured place."], "notes_on_the_results": {"notes": ["Relaxed KBO₂: space group R-3c, 24 atoms in the primitive cell, 14.12 Å³ per atom, 2.41 g/cm³", "Neighbours: K has 7 O at 2.76 to 2.84 Å. B has 3 O (1 at 1.31 and 2 at 1.41 Å). O1 has 1 B at 1.31 Å and 5 K (2 at 2.78, 2 at 2.80 and 1 at 2.84 Å). O2 has 2 B at 1.41 Å (124° apart) and 2 K at 2.76 Å. The shortest K–B distance is 3.10 Å and K–K 3.36 Å.", "Formation energy: −2.478 eV per atom, from bcc K (space group Im-3m), α-rhombohedral B (space group R-3m) and O₂ molecules.", "Magnetism: no moments.", "r²SCAN had relaxed the crystal to 14.17 Å³ per atom.", "Band gap (r²SCANh): 5.68 eV, direct, at Γ. On this structure r²SCAN's gap is 4.81 eV, and direct."]}, "run_times": {"this_calculation": ["r²SCAN single point, 4 runs (24 atoms): from 7 s (3×3×3 k-mesh) to 16 s (5×5×5 k-mesh) on 4 vCPUs (AMD EPYC), summing to 53 s.", "r²SCAN relaxation (24 atoms, 28 k-points, 5 steps): 17 s on 4 vCPUs (AMD EPYC).", "r²SCANh relaxation (24 atoms, 3×3×3 k-mesh, 5 steps): 40 s on 16 vCPUs (AMD EPYC).", "r²SCAN single point with band energies (24 atoms, 28 k-points, bands at 44 k-points): 7 s on 16 vCPUs (AMD EPYC).", "r²SCAN single point with band energies (24 atoms, 28 k-points, bands at 3 k-points): 10 s on 4 vCPUs (AMD EPYC).", "r²SCANh single point with band energies (24 atoms, 3×3×3 k-mesh, bands at 1 k-point): 24 s on 16 vCPUs (Intel Xeon).", "Together these used 24 vCPU-minutes."]}}